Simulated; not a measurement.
{"material": "amorphous SiO₂/largely crystalline HfO₂ with an oxide layer of 50% Al and 50% Sc", "family": "dipole layers between amorphous silica and largely crystalline hafnia", "design": {"dopant": "Sc", "codopant": "Al", "share": 50}, "added_cations_1e14_per_cm2": {"Al": 3.63, "Sc": 3.63}, "method": "Learned potentials made this structure. NEP89 quenched the two films, and PET-MAD relaxed them, and then, with every mass set to 25 u, melted the middle of the stack at 5000 K, held it at 3200 K for 4.5 ps, cooled it to 1400 K in 9 ps and then to 100 K, and relaxed it. r²SCAN at 500 eV (PAW, Γ point, dipole correction) then relaxed it for up to 12 steps, towards 0.12 eV/Å. Atoms tagged 0 stayed where the potentials put them, and those tagged 2 moved as one body. The undoped stacks' and crystalline oxides' values were calculated beforehand in the DFT code, with the same PAW files. A threshold shift is the vacuum step of a blank, which is the same stack with a layer of HfO₂, less this stack's.", "check_against_measurements": "This method missed its check: for six elements, differences between mean shifts were 0.32 V off, where 0.25 was allowed and predicting no change gives 0.44. That supports a large change's direction, and not its size. The other quantities are unchecked. Measured with Al alone, in other stacks: +40 mV for each 10¹⁴/cm² (Suarez-Segovia et al., IEEE Electron Device Letters), and +0.12 V for 0.56 nm of its oxide (Zheng et al., IEEE Transactions on Electron Devices, 2022). Measured with Sc alone, in other stacks: −0.05 V for a whole film of its oxide, with fixed charge taken out (Adachi et al., ECS Transactions 11(4), 157, 2007).", "limits": "There is no silicon channel, gate metal or fixed charge, and the layer was put at the interface by hand. The potentials have no explicit long-range electrostatics. PET-MAD's energies favour large dipoles more than r²SCAN's do, so it probably exaggerates differences between layers. The slab's free faces can set its gap. The melt's height is fixed by an assumed volume for each oxide, which the added thickness mostly repeats.", "note": "This is one small glass. Its step scatters from glass to glass by 0.6 to 1.2 V, depending on the layer, so only the mean of many is a prediction. A state's shares are as the DFT code divides it among the atoms, and another division would give other shares.", "zero_of_the_shifts": "The blank only adds HfO₂ to HfO₂, which should shift nothing, yet its vacuum step lies 0.26 ± 0.05 V from that of the stack with no layer, for an unknown cause. So the zero of these shifts is unsure by about that much, and those from the blank were mostly more negative than the measured ones. This layer's mean shift is negative from the blank and positive from the stack with no layer, so the calculation doesn't show which way it moves a threshold.", "threshold_shift_of_all_cells_V": {"mean": -0.108, "standard_error": 0.071, "cells": 127, "mean_from_the_stack_with_no_layer": 0.156}, "r2SCAN": {"vacuum_step_hafnia_less_silica_eV": 0.494, "slab_gap_eV": 2.579, "highest_filled_state_shares": {"O": 0.95, "Si": 0.0, "Hf": 0.05, "Sc": 0.0, "Al": 0.0}, "lowest_empty_state_shares": {"O": 0.51, "Si": 0.49, "Hf": 0.0, "Sc": 0.0, "Al": 0.0}, "threshold_shift_V": -1.262, "largest_force_left_eV_per_angstrom": 0.053, "dopants": {"Al": {"effective_coordination_number": 4.14, "oxygen_bond_angstrom": 1.777, "share_of_its_oxygens_on_Si": 0.4, "share_of_its_oxygens_on_Hf": 0.53}, "Sc": {"effective_coordination_number": 4.61, "oxygen_bond_angstrom": 2.054, "share_of_its_oxygens_on_Si": 0.31, "share_of_its_oxygens_on_Hf": 0.62}}, "Si_O_Si_bridges": 40, "oxygens_on_one_Si": 14, "O_O_bonds": 0}, "structure_from_the_learned_potentials": {"cell_angstrom": [10.5, 10.5, 29.0], "elements": "O Si Si O O Si Si O O Si O O O O O O Si Si O O O O O Si O O O O O Si O O Si Si Si O O O O O Si O Si O O Si O Si O O O O O O Si Si Si O Si O Si O O O O O Si Si Si O O O O O Hf O O O O O Hf O Hf O Hf O O O O Hf O O O O O Hf O Hf Hf O Hf O O Hf Hf O O O O Hf O O Hf O O Hf Hf O Hf Hf O Hf Hf O O O Hf O O O O Hf O Hf O O Hf Hf O O O O O O Sc Al Sc O Al Al O O Sc O Al O O Sc O O O O O O", "tags": "10001001011011011111001100001111101001110010110010011001110010110010011122221221212122121122222112222121121211221221121211111121211221122211111111111111111111111111", "positions_angstrom": [[3.158, 2.425, 13.024], [0.858, 0.258, 6.709], [0.683, 7.931, 6.361], [0.767, 7.976, 7.991], [9.923, 6.63, 14.971], [5.648, 7.048, 6.616], [1.409, 3.101, 6.774], [5.641, 3.857, 11.88], [6.904, 7.275, 5.563], [2.093, 1.442, 12.302], [10.286, 8.686, 13.342], [8.52, 2.298, 8.236], [8.843, 8.83, 15.753], [5.75, 8.62, 12.26], [2.857, 6.079, 8.081], [2.393, 10.36, 12.618], [3.222, 6.909, 13.92], [7.713, 0.871, 11.922], [9.183, 7.819, 10.865], [1.513, 8.879, 10.503], [10.346, 3.455, 6.516], [1.143, 9.414, 5.827], [6.133, 0.613, 11.594], [9.051, 8.514, 12.322], [4.306, 6.373, 5.96], [8.108, 4.556, 7.015], [7.948, 8.412, 7.648], [8.141, 2.042, 5.763], [8.387, 9.923, 11.997], [8.99, 1.156, 9.3], [9.948, 5.447, 11.069], [2.135, 5.97, 10.467], [6.091, 4.764, 10.653], [8.178, 8.204, 6.027], [5.558, 9.652, 11.07], [1.36, 10.481, 8.232], [1.685, 6.778, 5.833], [2.383, 1.515, 10.646], [6.398, 9.425, 9.658], [2.875, 7.809, 12.6], [8.206, 0.493, 6.317], [6.148, 6.028, 7.764], [10.118, 8.266, 14.953], [6.993, 0.261, 7.412], [3.916, 7.758, 15.175], [2.712, 9.111, 11.657], [1.627, 2.932, 8.361], [8.802, 3.104, 6.84], [9.783, 10.292, 9.409], [5.395, 8.51, 7.345], [6.852, 3.969, 9.266], [1.047, 3.621, 10.724], [4.886, 5.796, 10.105], [9.749, 0.4, 6.831], [2.838, 5.842, 6.487], [2.186, 2.903, 9.861], [8.713, 6.291, 10.559], [7.306, 5.764, 11.198], [6.639, 9.308, 8.08], [1.596, 1.596, 6.141], [1.004, 5.123, 11.307], [2.412, 4.269, 6.201], [3.983, 9.517, 10.71], [8.354, 1.67, 10.647], [9.667, 7.594, 5.838], [8.064, 9.692, 5.322], [3.38, 5.471, 9.55], [0.899, 9.18, 9.082], [7.376, 5.182, 8.332], [8.522, 6.113, 8.973], [8.034, 1.915, 15.965], [3.489, 3.839, 9.669], [4.584, 6.535, 21.867], [4.254, 8.284, 23.678], [3.106, 10.035, 23.252], [7.063, 4.785, 23.631], [8.32, 3.506, 17.944], [9.507, 8.288, 23.675], [7.106, 10.038, 21.672], [0.99, 3.752, 15.167], [0.442, 1.285, 22.145], [4.064, 4.167, 15.572], [5.699, 4.784, 22.153], [7.974, 8.815, 18.407], [3.109, 3.035, 23.249], [1.811, 4.79, 23.628], [3.336, 3.241, 18.373], [7.112, 6.529, 21.67], [5.896, 2.765, 17.742], [6.949, 10.107, 19.484], [4.582, 3.035, 21.858], [4.58, 10.038, 21.867], [9.833, 6.539, 21.862], [1.81, 1.285, 23.618], [9.506, 4.79, 23.678], [1.487, 10.058, 19.456], [6.503, 7.327, 15.072], [8.362, 6.535, 23.255], [5.697, 1.287, 22.156], [9.504, 1.281, 23.673], [8.36, 3.036, 23.26], [1.024, 8.777, 15.569], [1.856, 3.039, 21.665], [1.774, 2.899, 19.554], [4.603, 3.57, 13.652], [7.112, 3.036, 21.673], [0.565, 1.325, 20.097], [9.832, 3.039, 21.869], [6.825, 4.781, 15.656], [9.598, 1.75, 17.54], [9.826, 10.035, 21.857], [7.065, 8.285, 23.623], [2.347, 7.479, 16.739], [1.856, 10.032, 21.664], [1.861, 6.535, 21.665], [7.054, 2.949, 19.454], [6.853, 6.642, 19.396], [4.251, 1.29, 23.677], [7.025, 8.749, 16.662], [3.108, 6.534, 23.253], [6.254, 6.978, 17.486], [4.376, 1.394, 18.051], [5.057, 6.0, 15.955], [8.72, 6.226, 19.176], [0.741, 4.669, 20.029], [3.088, 1.365, 16.484], [0.447, 4.789, 22.15], [9.341, 4.427, 13.954], [1.813, 8.287, 23.622], [0.713, 2.893, 17.846], [8.253, 1.188, 19.101], [8.36, 10.034, 23.254], [7.063, 1.289, 23.632], [0.115, 6.438, 19.346], [5.845, 10.25, 17.704], [4.253, 4.781, 23.672], [0.446, 8.289, 22.147], [5.695, 8.286, 22.153], [0.568, 8.299, 20.015], [6.187, 4.789, 19.914], [0.85, 6.527, 17.583], [5.743, 2.307, 14.598], [0.234, 0.069, 17.952], [2.473, 9.223, 17.812], [1.474, 0.068, 16.366], [0.553, 5.275, 14.391], [8.1, 5.839, 14.421], [1.977, 6.379, 14.868], [7.116, 3.318, 16.577], [6.553, 8.489, 13.76], [1.346, 5.25, 12.826], [0.598, 1.745, 12.761], [10.061, 2.51, 14.215], [3.001, 0.948, 19.424], [7.026, 1.172, 14.691], [6.638, 9.95, 14.785], [3.696, 6.208, 17.356], [2.445, 3.362, 16.472], [0.006, 1.25, 15.725], [5.96, 8.34, 20.078], [8.061, 1.605, 13.297], [4.385, 5.78, 13.686], [5.765, 1.355, 19.955], [8.012, 7.599, 13.167]]}, "structure_after_r2SCAN": {"cell_angstrom": [10.5, 10.5, 29.0], "elements": "O Si Si O O Si Si O O Si O O O O O O Si Si O O O O O Si O O O O O Si O O Si Si Si O O O O O Si O Si O O Si O Si O O O O O O Si Si Si O Si O Si O O O O O Si Si Si O O O O O Hf O O O O O Hf O Hf O Hf O O O O Hf O O O O O Hf O Hf Hf O Hf O O Hf Hf O O O O Hf O O Hf O O Hf Hf O Hf Hf O Hf Hf O O O Hf O O O O Hf O Hf O O Hf Hf O O O O O O Sc Al Sc O Al Al O O Sc O Al O O Sc O O O O O O", "tags": "10001001011011011111001100001111101001110010110010011001110010110010011122221221212122121122222112222121121211221221121211111121211221122211111111111111111111111111", "positions_angstrom": [[3.128, 2.478, 13.007], [0.858, 0.258, 6.709], [0.683, 7.931, 6.361], [0.767, 7.976, 7.991], [9.911, 6.681, 14.95], [5.648, 7.048, 6.616], [1.409, 3.101, 6.774], [5.634, 3.871, 11.876], [6.904, 7.275, 5.563], [2.082, 1.478, 12.286], [10.27, 8.71, 13.298], [8.52, 2.298, 8.236], [8.816, 8.893, 15.679], [5.736, 8.637, 12.242], [2.857, 6.079, 8.081], [2.399, 10.401, 12.604], [3.204, 6.934, 13.921], [7.678, 0.897, 11.92], [9.153, 7.85, 10.841], [1.5, 8.89, 10.506], [10.346, 3.455, 6.516], [1.143, 9.414, 5.827], [6.103, 0.637, 11.564], [9.019, 8.542, 12.302], [4.306, 6.373, 5.96], [8.108, 4.556, 7.015], [7.948, 8.412, 7.648], [8.141, 2.042, 5.763], [8.355, 9.951, 11.977], [9.0, 1.168, 9.318], [9.991, 5.493, 10.98], [2.193, 6.002, 10.475], [6.107, 4.766, 10.656], [8.178, 8.204, 6.027], [5.538, 9.669, 11.057], [1.36, 10.481, 8.232], [1.685, 6.778, 5.833], [2.397, 1.541, 10.633], [6.382, 9.426, 9.65], [2.843, 7.846, 12.61], [8.206, 0.493, 6.317], [6.148, 6.028, 7.764], [10.103, 8.317, 14.92], [6.993, 0.261, 7.412], [3.904, 7.795, 15.162], [2.7, 9.137, 11.66], [1.627, 2.932, 8.361], [8.802, 3.104, 6.84], [9.786, 10.294, 9.408], [5.395, 8.51, 7.345], [6.852, 3.969, 9.266], [1.103, 3.67, 10.728], [4.916, 5.81, 10.092], [9.749, 0.4, 6.831], [2.838, 5.842, 6.487], [2.209, 2.927, 9.853], [8.72, 6.316, 10.534], [7.334, 5.755, 11.185], [6.639, 9.308, 8.08], [1.596, 1.596, 6.141], [1.031, 5.177, 11.29], [2.412, 4.269, 6.201], [3.963, 9.527, 10.693], [8.345, 1.682, 10.649], [9.667, 7.594, 5.838], [8.064, 9.692, 5.322], [3.412, 5.486, 9.546], [0.899, 9.18, 9.082], [7.376, 5.182, 8.332], [8.513, 6.132, 8.95], [7.991, 1.936, 15.967], [3.516, 3.854, 9.629], [4.572, 6.593, 21.833], [4.242, 8.343, 23.644], [3.094, 10.093, 23.218], [7.051, 4.843, 23.597], [8.309, 3.566, 17.922], [9.495, 8.346, 23.641], [7.094, 10.096, 21.638], [0.966, 3.793, 15.124], [0.43, 1.343, 22.111], [4.044, 4.22, 15.561], [5.686, 4.842, 22.119], [7.982, 8.934, 18.342], [3.096, 3.093, 23.215], [1.799, 4.848, 23.594], [3.32, 3.304, 18.338], [7.1, 6.587, 21.636], [5.882, 2.816, 17.713], [6.93, 10.167, 19.451], [4.57, 3.093, 21.825], [4.568, 10.096, 21.833], [9.821, 6.597, 21.828], [1.797, 1.343, 23.584], [9.494, 4.848, 23.644], [1.464, 10.124, 19.43], [6.481, 7.356, 15.046], [8.35, 6.594, 23.221], [5.685, 1.345, 22.122], [9.492, 1.339, 23.639], [8.348, 3.094, 23.226], [1.008, 8.824, 15.535], [1.844, 3.097, 21.631], [1.758, 2.96, 19.531], [4.574, 3.615, 13.656], [7.1, 3.094, 21.64], [0.539, 1.393, 20.053], [9.82, 3.097, 21.836], [6.808, 4.812, 15.636], [9.587, 1.808, 17.532], [9.814, 10.093, 21.823], [7.053, 8.343, 23.59], [2.336, 7.54, 16.742], [1.844, 10.09, 21.63], [1.849, 6.593, 21.631], [7.038, 2.996, 19.431], [6.836, 6.676, 19.396], [4.239, 1.348, 23.643], [7.0, 8.806, 16.647], [3.096, 6.592, 23.219], [6.27, 7.025, 17.466], [4.354, 1.453, 18.033], [5.05, 6.049, 15.969], [8.707, 6.322, 19.139], [0.71, 4.72, 19.991], [3.06, 1.426, 16.459], [0.435, 4.847, 22.116], [9.319, 4.481, 13.921], [1.801, 8.345, 23.588], [0.709, 2.951, 17.807], [8.233, 1.256, 19.089], [8.348, 10.093, 23.22], [7.05, 1.348, 23.598], [0.104, 6.507, 19.338], [5.813, 10.301, 17.663], [4.241, 4.839, 23.638], [0.434, 8.347, 22.113], [5.682, 8.344, 22.119], [0.551, 8.371, 19.984], [6.163, 4.836, 19.881], [0.846, 6.582, 17.573], [5.714, 2.34, 14.555], [0.213, 0.129, 17.918], [2.446, 9.294, 17.778], [1.45, 0.126, 16.338], [0.529, 5.328, 14.385], [8.083, 5.883, 14.422], [1.967, 6.406, 14.878], [7.109, 3.362, 16.57], [6.531, 8.521, 13.748], [1.31, 5.337, 12.814], [0.576, 1.771, 12.709], [10.059, 2.562, 14.188], [2.974, 1.019, 19.397], [6.994, 1.209, 14.686], [6.599, 9.992, 14.746], [3.705, 6.3, 17.367], [2.416, 3.407, 16.462], [-0.018, 1.314, 15.699], [5.961, 8.396, 20.036], [8.027, 1.636, 13.287], [4.355, 5.809, 13.643], [5.739, 1.411, 19.914], [7.986, 7.622, 13.139]]}, "run_times": ["melt and quench of 2 cells with the learned potential PET-MAD, 64 runs (164 atoms): 2,060 to 5,225 s each on 4 vCPUs (AMD EPYC, Intel Xeon).", "r²SCAN relaxation, 128 runs (164 atoms): 98 to 963 s each on 16 vCPUs (AMD EPYC, Intel Xeon).", "HSE06 single point, 4 runs (164 atoms): 377 to 1,376 s each on 16 vCPUs (AMD EPYC, Intel Xeon)."]}